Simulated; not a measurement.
{"formula": "HfZr2Pt4Sb4", "space_group": "I-42m", "property": "lattice thermal conductivity", "of": {"temperature_K": 300}, "method": {"name": "the phonons' Boltzmann equation with three-phonon, four-phonon and isotope scattering, and wave-like tunnelling between branches, on forces from r²SCAN", "program": "The DFT code, phono3py 4.13 and FourPhonon 1.3, with our own scripts for the force constants", "known_error": "In our test of r²SCAN near 300 K on 44 crystals that are bonded in three dimensions, it lay typically 13% above single crystals' measured values and 50% above polycrystals', and one in ten was off by a factor of 2."}, "notes": ["Hf and Zr are ordered here on sites with like surroundings, over which a real sample may mix them at random. The conductivity is the ordered model's. Scattering by disorder is left out, so the disordered alloy's may be several times lower, above all where it mixes unlike masses.", "The conductivity is a mean over directions, for the perfect lattice as it is at 0 K, whether or not that survives to this temperature.", "The force constants were fitted to the forces in 126 randomly displaced supercells, with Born charges found by perturbation theory with r²SCAN.", "The strongest bonds set the cubic forces' share, which says little of a loosely held atom.", "The carriers' medians are weighted by the heat that each mode carries, and that of the free path needn't be the product of the other two. These medians follow whichever modes still carry the heat, so more scattering can raise them.", "Branches are counted from the lowest at each wavevector.", "The phonons' mesh has 810 wavevectors, and a listed mode's share of the heat is that of all its equivalent wavevectors together. The modes nearest Γ also stand for the longer waves that the mesh misses, so their shares, and those of the lowest frequencies, depend on the mesh.", "Tunnelling between branches is in the conductivity, and is left out of the shares of the heat and of the medians.", "The grains' walls are taken to scatter every phonon. The values by axis within one grain include tunnelling.", "An element's sites are numbered in the order in which the structure lists them.", "Wavevectors q are in the reciprocal axes of the conventional cell.", "The values leave out spin–orbit coupling.", "The remaining notes are on the crystal's structure and ground state.", "With spin–orbit coupling a gap in r²SCAN is usually too narrow, so it needn't be nearer the real one than the gap without."], "caution": "The crystal's structure or ground state is in some doubt; see the notes after the results.", "structure": {"cell": {"a": 6.37, "c": 12.532}, "sites": [["Hf", "2a", 0, 0, 0], ["Zr", "4d", 0, 0.5, 0.25], ["Pt", "8i", 0.2342, 0.2342, 0.1298], ["Sb", "4c", 0, 0.5, 0], ["Sb", "4e", 0, 0, 0.2661]], "relaxed_in": "r²SCAN", "starting_structure": "a calculated one from the Open Quantum Materials Database"}, "values": {"conductivity_W_per_m_K": 8.1, "conductivity_by_axis_W_per_m_K": {"a": 8.1, "b": 8.1, "c": 8.1}, "isotopically_pure_conductivity_W_per_m_K": 8.2, "conductivity_in_100_nm_grains_W_per_m_K": 4.1, "conductivity_by_axis_within_one_100_nm_grain_W_per_m_K": {"a": 4.2, "b": 4.2, "c": 3.9}, "frequency_below_which_heat_is_carried_in_100_nm_grains_cm-1": {"50%": 56, "90%": 141}, "percent_of_heat_by_the_lowest_three_branches_in_100_nm_grains": 64, "lattice_thermal_diffusivity_mm2_per_s": 4.7, "isochoric_heat_capacity_MJ_per_m3_K": 1.72, "heat_carriers": {"median_free_path_nm": 100, "median_speed_km_per_s": 2.1, "median_lifetime_ps": 35, "percent_of_heat_capacity_that_carries_half_the_heat": 0.98}, "frequency_below_which_heat_is_carried_cm-1": {"50%": 41, "90%": 94}, "percent_of_heat_by_frequency_cm-1": {"0 to 20": 14, "20 to 40": 35, "40 to 60": 24, "60 to 80": 11, "80 to 100": 7, "100 to 120": 2, "120 to 140": 2, "140 to 160": 3, "over 160": 2}, "percent_of_heat_by_branch": {"1": 30, "2": 22, "3": 28, "4": 3, "5": 2, "6": 2, "7 to 33": 13}, "modes_that_carry_the_most_heat": [{"branch": 3, "at": "q = (1/9, 0, 0)", "equivalent_wavevectors": 4, "frequency_cm-1": 24, "speed_km_per_s": 4.0, "lifetime_ps": 150, "percent_of_heat": 4.6}, {"branch": 3, "at": "q = (1/9, 0, 1/5)", "equivalent_wavevectors": 8, "frequency_cm-1": 33, "speed_km_per_s": 4.1, "lifetime_ps": 67, "percent_of_heat": 3.5}, {"branch": 3, "at": "q = (0, 0, 1/5)", "equivalent_wavevectors": 2, "frequency_cm-1": 22, "speed_km_per_s": 4.0, "lifetime_ps": 230, "percent_of_heat": 3.2}, {"branch": 1, "at": "q = (1/9, 0, 1/5)", "equivalent_wavevectors": 8, "frequency_cm-1": 16, "speed_km_per_s": 2.0, "lifetime_ps": 230, "percent_of_heat": 2.9}, {"branch": 1, "at": "q = (1/9, 0, 0)", "equivalent_wavevectors": 4, "frequency_cm-1": 14, "speed_km_per_s": 2.3, "lifetime_ps": 220, "percent_of_heat": 2.3}, {"branch": 2, "at": "q = (1/9, 0, 0)", "equivalent_wavevectors": 4, "frequency_cm-1": 14, "speed_km_per_s": 2.4, "lifetime_ps": 190, "percent_of_heat": 2.1}, {"branch": 2, "at": "q = (1/9, 0, 1/5)", "equivalent_wavevectors": 8, "frequency_cm-1": 19, "speed_km_per_s": 2.4, "lifetime_ps": 110, "percent_of_heat": 1.9}, {"branch": 2, "at": "q = (1/9, 1/9, 1/5)", "equivalent_wavevectors": 8, "frequency_cm-1": 21, "speed_km_per_s": 2.1, "lifetime_ps": 140, "percent_of_heat": 1.8}], "heat_capacity_weighted_anharmonic_linewidth_percent_of_frequency": 0.48, "cubic_forces_at_classical_thermal_displacements_percent_of_harmonic": 14, "four_phonon_percent_of_heat_carrying_phonons_scattering": 3, "tunnelling_percent_of_conductivity": 1}, "ground_state": {"method": "r²SCAN", "program": "dft", "energy_above_hull_meV_per_atom": 0, "magnetic_order": "none"}, "notes_on_the_results": {"notes": ["The conductivity would be 4% higher without four-phonon scattering, and unchanged in the relaxation-time approximation.", "Our own correction for the longest sound waves, which phono3py's mesh samples poorly, gives 12% of the conductivity.", "By the fitted force constants, the lowest optical mode at Γ is 91 cm⁻¹, with 67% of its kinetic energy on Pt and 30% on Sb (23% on Sb1); and the lowest mode of the waves that double the cell, at q = (1/2, 0, 1/2), is 52 cm⁻¹, with 50% of its kinetic energy on Pt, 28% on Sb (15% on Sb1 and 13% on Sb2) and 15% on Hf. A mode can be low because its atoms are heavy, so these shares needn't show which atom is held most loosely.", "A separate calculation of its harmonic spectrum, by frozen waves, found no imaginary mode at its own wavevectors.", "The remaining notes are on the crystal's structure and ground state.", "Without spin–orbit coupling, a narrow gap in r²SCAN of a compound of Sb, Te, Hg or Tl can be too wide as well as too narrow."]}, "run_times": {"this_property": ["Drawing of randomly displaced supercells: 2 s on 4 vCPUs (AMD EPYC).", "r²SCAN single point, 118 runs: from 11 s (33 atoms, 12 k-points) to 42 s (55 atoms, 16 k-points) on 16 vCPUs (AMD EPYC), summing to 41 min.", "r²SCAN single point, 12 runs (33 atoms, 9 k-points): 23 to 33 s each on 4 vCPUs (AMD EPYC), summing to 5.8 min.", "r²SCAN DFPT permittivity and Born charges with their ground state (11 atoms, 75 k-points, further k-points of its own for the field's response): 39 s on 16 vCPUs (AMD EPYC).", "phono3py and FourPhonon, phonon Boltzmann transport with three-phonon scattering and randomly sampled four-phonon processes, after a fit of force constants to given forces (11 atoms, 810 three-phonon q-points): 3.1 min on 16 vCPUs (AMD EPYC).", "Together these used 12 vCPU-hours."]}}